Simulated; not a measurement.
{"formula": "MgNiGe", "space_group": "Pnma", "property": "phonon-limited electrical resistivity", "method": {"name": "Harmonic phonons and their coupling to the electrons by linear response in r²SCAN, without spin–orbit coupling, and then the Boltzmann equation, whose result our own script scales to the converged plasma energy", "program": "dft", "known_error": "In our tests it gave 0.35 to 1.6 times the measured resistivities of 37 compounds, and typically 0.85 times."}, "notes": ["The mesh of phonons stands for a supercell 12 Å wide. The electrons' smearing of 0.4 eV, with which the phonons were calculated, can hide a weak charge-density wave. For the sums over the Fermi surface, the phonons and their coupling were interpolated onto a much denser mesh.", "The resistivity that is given without an axis is the inverse of the conductivity's mean over directions, the mean free path is a mean too, and the plasma energy a root mean square.", "In our tests on 20 superconductors, λ in r²SCAN was typically 1.5 times the value inferred from experiment."], "caution": "Some of these results are doubtful; see the notes after them.", "structure": {"cell": {"a": 6.45, "b": 4.044, "c": 6.878}, "sites": [["Mg", "4c", 0.0036, 0.25, 0.1886], ["Ni", "4c", 0.3464, 0.25, 0.9444], ["Ge", "4c", 0.2094, 0.25, 0.6175]], "relaxed_in": "r²SCAN", "starting_structure": "a measured one from the Crystallography Open Database"}, "values": {"resistivity_300K_microohm_cm": 18, "resistivity_by_axis_300K_microohm_cm": {"a": 32, "b": 13, "c": 17}, "resistivity_rise_300K_percent_per_K": 0.36, "resistivity_77K_microohm_cm": 2.9, "resistivity_of_8nm_wire_along_best_of_three_axes_300K_microohm_cm": 24, "current_weighted_mean_free_path_300K_nm": 9.4, "drude_lifetime_300K_fs": 13, "electronic_thermal_conductivity_by_wiedemann_franz_300K_W_per_m_K": 41, "plasma_energy_eV": 4.6, "plasma_energy_by_axis_eV": {"a": 3.5, "b": 5.6, "c": 4.5}, "root_mean_square_fermi_speed_1e6_m_per_s": 0.56, "states_of_both_spins_at_fermi_level_per_eV_per_atom": 0.38, "electron_phonon_coupling_lambda": 0.35, "transport_electron_phonon_coupling": 0.33, "phonon_energy_below_which_half_of_the_transport_coupling_lies_meV": 14, "phonon_energy_below_which_half_of_the_resistivity_at_77K_lies_meV": 12}, "ground_state": {"method": "r²SCAN", "program": "dft", "energy_above_hull_meV_per_atom": 0, "magnetic_order": "none"}, "notes_on_the_results": {"notes": ["In μΩ cm, the resistivity is 1207 times the transport coupling, λ_tr, over the square of the plasma energy in eV, times 0.96 for how fully 300 K excites the phonons, and times 0.98 for the rest: the current favours the states that scatter least, and the bands change within kT of the Fermi level. The rise with temperature and the value at 77 K are by Ziman's formula, which at 77 K lay 10 to 80% above the full Boltzmann equation in our tests.", "The wire is a square one along b, the best of three directions at right angles, whose walls scatter every electron diffusely. Wires in other directions may differ: in our two tests on cubic metals, they gave up to 7% more in NiAl, and about twice as much in ReO₃.", "The mean free path isn't scaled to the converged plasma energy, and its convergence with the mesh for the Fermi surface wasn't checked. With an eighth of the points on the mesh for the Fermi surface, the resistivity comes out within 1%, and the wire's differs by under 1%. The full mesh's density of states is within 3% of the converged one. The phonons' own mesh wasn't refined. At q = (0, 0, 0.5), q = (0, 0.5, 0), q = (0, 0.5, 0.5), q = (0.5, 0, 0.5), q = (0.5, 0.5, 0) and q = (0.5, 0.5, 0.5) in the reciprocal axes of the cell that is given, where a distortion would double the primitive cell, the phonons are merely interpolated, so an instability there could be missed."]}, "run_times": {"this_property": ["r²SCAN single point, 2 runs (12 atoms): 7 s (54 k-points) and 21 s (480 k-points) on 4 vCPUs.", "r²SCAN relaxation (12 atoms, 224 k-points, 4 steps): 18 s on 4 vCPUs (Intel Xeon 6975P-C).", "r²SCAN DFPT electron–phonon coupling with its ground state, Boltzmann resistivity and Eliashberg equations (12 atoms, 324 k-points, 12-point q-mesh, 6,144-point fine k- and q-mesh): 30 min on 60 vCPUs (AMD EPYC).", "Together these used 30 vCPU-hours."]}}